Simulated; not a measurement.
{"formula": "CuSbBO5", "space_group": "C2/c", "property": "refractive index and optical absorption", "method": {"name": "r²SCAN by independent particles, moved to HSE06's gap, without excitons, local fields, phonons or spin–orbit coupling", "program": "dft", "known_error": "We have no test on magnets, and in our tests on 54 other crystals with direct gaps over 1.2 eV, it missed the refractive index measured below the gap by 3% on average."}, "notes": ["The onsets share the error of HSE06's gap. In our tests on nine magnetic oxides of copper, HSE06's gap was always wider than the measured one, by 1.4 eV on average.", "Coordinates of k are in the reciprocal axes of the conventional cell.", "The remaining notes are on the crystal's structure and ground state.", "r²SCAN can choose the wrong magnetic order, or give one to a crystal that really has none."], "caution": "Some of these results are doubtful; see the notes after them.", "values": {"refractive_index_at_long_wavelengths": 1.88, "electronic_permittivity": 3.55, "refractive_index_at_589_nm": 1.93, "refractive_index_at_589_nm_by_polarisation": {"at 10° from c": 1.81, "nearly perpendicular to the bc plane": 1.95, "along b": 2.01}, "birefringence_at_long_wavelengths": 0.176, "birefringence_at_589_nm": 0.201, "abbe_number": 25, "onset_of_direct_absorption_at_1_per_μm_eV": 3.69, "onset_above_band_gap_eV": 0.08, "onset_of_direct_absorption_at_10_per_μm_eV": 3.72, "direct_absorption_at_589_nm_per_μm": 0, "efficiency_of_an_ideal_solar_cell_0.5_μm_thick_by_direct_absorption_percent": 0.6}, "structure": {"cell": {"a": 6.759, "b": 7.81, "c": 7.136, "beta": 117.69}, "sites": [["Cu", "4e", 0, 0.3526, 0.25], ["Sb", "4a", 0, 0, 0], ["B", "4e", 0, 0.6776, 0.25], ["O", "4e", 0, 0.1082, 0.25], ["O", "8f", 0.0855, 0.2242, 0.6321], ["O", "8f", 0.1737, 0.4523, 0.891]], "relaxed_in": "r²SCAN", "starting_structure": "a calculated one from the Alexandria database"}, "ground_state": {"method": "r²SCAN", "program": "dft", "energy_above_hull_meV_per_atom": 92, "magnetic_order": "antiferromagnetic"}, "notes_on_the_results": {"notes": ["Every transition is moved up by 2.36 eV, which makes the least direct gap 3.69 eV, as in HSE06. The band gap in HSE06 is 3.61 eV, and without phonons nothing is absorbed between the two.", "The transition across r²SCAN's least direct gap, at a point near k = (0.01, 1, 0.26), is weak: its Kane energy 2|p|²/m is 0.05 eV, as a mean over polarisations. No transition at that point up to 3.0 eV higher has a mean Kane energy of 1 eV. But absorption is strong just above that gap, so the transition across the least direct gap doesn't describe the edge.", "The polarisations' onsets lie close together: their spread, from where one reaches 1 per μm to where all do, is 0.01 eV.", "Up to 11 eV, the mean ε₂, smoothed by 0.1 eV, has peaks of 1.6 at 3.8 eV, 1.2 at 5.3 eV, 1.3 at 6.3 eV and 1.9 at 8.2 eV.", "The shift exceeds the gap that it corrects, so the strength of the absorption near the edge is uncertain. Where that absorption is strong, the index is uncertain too, even at long wavelengths. In a magnet one shift for all transitions is crude, and those within an ion's own shell, which colour many such crystals, are missing. If p, d or f levels of Sb form a band edge, spin–orbit coupling mixes them, which can brighten a weak or forbidden transition, though not one that parity forbids.", "The remaining notes are on the crystal's structure and ground state.", "Without a U, the gap in r²SCAN of a compound with moments on an open d shell can be several times too narrow."]}, "run_times": {"this_property": ["HSE06 single point with band energies (16 atoms, 45 k-points, bands at 6 k-points, spin-polarised): 50 s on 16 vCPUs (AMD EPYC).", "r²SCAN single point with independent-particle optics (16 atoms, 256 k-points, 128-point k-mesh for the optics, 108 bands, k·p interpolation between the k-points, spin-polarised): 48 s on 16 vCPUs (AMD EPYC).", "r²SCAN single point with independent-particle optics (16 atoms, 256 k-points, 1 k-point for the optics, 20 empty bands, spin-polarised): 43 s on 16 vCPUs (AMD EPYC).", "Together these used 38 vCPU-minutes."]}}